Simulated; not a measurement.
{"formula": "C16H8F8I4S2", "space_group": "P-1", "property": "refractive index and optical absorption", "method": {"name": "r²SCAN+rVV10 by independent particles, moved to HSE06's gap, without excitons, local fields, phonons or spin–orbit coupling", "program": "dft", "known_error": "In our tests on three crystals of molecules or rare-gas atoms the refractive index was 6 to 9% too high, partly because their relaxed cells are denser than the measured ones."}, "notes": ["Local fields, which are strong in a molecule or a molecular ion, would lower the index most along its bonds, and can halve the birefringence. If p, d or f levels of I form a band edge, spin–orbit coupling mixes them, which can brighten a weak or forbidden transition, though not one that parity forbids, and can shrink the spread between polarisations.", "The onsets rest on HSE06's gap, which is too narrow in such crystals, and leave out excitons, which lower a real edge and so take back much of that error, or reverse it. In our two tests, that gap lay 0.3 and 0.4 eV above the measured edge of absorption.", "Coordinates of k are in the reciprocal axes of the conventional cell.", "The remaining notes are on the crystal's structure and ground state.", "In a crystal of molecules, the gap in r²SCAN+rVV10 was typically 35 to 45% narrower than by G₀W₀ in our tests."], "values": {"refractive_index_at_long_wavelengths": 1.87, "electronic_permittivity": 3.5, "refractive_index_at_589_nm": 1.93, "refractive_index_at_589_nm_by_polarisation": {"at 37° from b": 1.66, "at 44° from c": 1.86, "at 50° from c": 2.23}, "birefringence_at_long_wavelengths": 0.485, "birefringence_at_589_nm": 0.566, "abbe_number": 20, "onset_of_direct_absorption_at_1_per_μm_eV": 4.23, "onset_above_band_gap_eV": 0.1, "onset_of_direct_absorption_at_10_per_μm_eV": 4.39, "direct_absorption_at_589_nm_per_μm": 0, "efficiency_of_an_ideal_solar_cell_0.5_μm_thick_by_direct_absorption_percent": 0.0}, "structure": {"cell": {"a": 6.364, "b": 8.273, "c": 11.491, "alpha": 65.5, "beta": 91.24, "gamma": 81.39}, "sites": [["C", "2i", 0.0656, 0.2724, 0.0396], ["C", "2i", 0.0874, 0.6763, 0.2008], ["C", "2i", 0.0942, 0.3916, 0.8114], ["C", "2i", 0.1161, 0.7956, 0.9723], ["C", "2i", 0.1699, 0.3644, 0.9334], ["C", "2i", 0.1904, 0.7693, 0.0944], ["C", "2i", 0.2633, 1.0095, 0.4503], ["C", "2i", 0.3348, 0.1834, 0.4348], ["H", "2i", 0.1398, 0.0364, 0.3739], ["H", "2i", 0.1992, 0.2783, 0.439], ["H", "2i", 0.1987, 0.9463, 0.5427], ["H", "2i", 0.4009, 0.2466, 0.3428], ["S", "2i", 0.4719, 0.8445, 0.4371], ["I", "2i", 0.2499, 0.5293, 0.6509], ["I", "2i", 0.2781, 0.9316, 0.8131], ["F", "2i", 0.1433, 0.2529, 0.1549], ["F", "2i", 0.1643, 0.6567, 0.3159], ["F", "2i", 0.3424, 0.4286, 0.9507], ["F", "2i", 0.3607, 0.8363, 0.1117]], "relaxed_in": "r²SCAN+rVV10", "starting_structure": "a measured one from the Crystallography Open Database"}, "ground_state": {"method": "r²SCAN+rVV10", "program": "dft", "energy_above_hull_meV_per_atom": 344, "magnetic_order": "none"}, "notes_on_the_results": {"notes": ["Every transition is moved up by 0.82 eV, which makes the least direct gap 4.23 eV, as in HSE06. The band gap in HSE06 is 4.13 eV, and without phonons nothing is absorbed between the two.", "The transition across r²SCAN+rVV10's least direct gap, at a point near k = (−0.11, 0.31, 0.22), is weak: its Kane energy 2|p|²/m is 0.38 eV, as a mean over polarisations. The first transition at that point whose mean Kane energy is 1 eV or more lies 0.50 eV higher.", "Some polarisation reaches 1 per μm at 4.23 eV, and at 4.70 eV all of them do, a spread of 0.47 eV. The first polarisation lies at 55° from a and the last at 40° from a, 88° apart.", "Up to 11 eV, the mean ε₂, smoothed by 0.1 eV, has peaks of 7.1 at 5.0 eV, 3.3 at 6.1 eV and 5.7 at 9.0 eV.", "The remaining notes are on the crystal's structure and ground state.", "Its volume ends 5% smaller than in the measured structure from which it began. The calculation leaves out thermal and zero-point expansion."]}, "run_times": {"this_property": ["HSE06 single point with band energies (38 atoms, 12 k-points, bands at 7 k-points): 34 s on 16 vCPUs (Intel Xeon).", "r²SCAN+rVV10 single point with independent-particle optics (38 atoms, 36 k-points, 18-point k-mesh for the optics, 219 bands, k·p interpolation between the k-points): 43 s on 16 vCPUs (Intel Xeon).", "r²SCAN+rVV10 single point with independent-particle optics (38 atoms, 36 k-points, 1 k-point for the optics, 60 empty bands): 39 s on 16 vCPUs (Intel Xeon).", "Together these used 31 vCPU-minutes."]}}